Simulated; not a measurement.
{"formula": "MgV2O6", "space_group": "C2/m", "property": "point defect", "of": {"defect": "interstitial V"}, "method": {"name": "DD-RSH-CAM supercell at one k-point, with the atoms held where r²SCAN left them after a search in PBEsol, and corrected for its size", "program": "VASP 6.6.1, with our DFT code for the band gap and the permittivities, and pydefect 0.10.1 for the correction", "known_error": "This sort of defect wasn't checked systematically, but donors' levels deeper than 0.1 eV were 0.4 eV from measured ones on average, and anion vacancies' 0.2 eV."}, "notes": ["Charges from +5 to −1 were calculated, in a supercell of 72 atoms whose images lie 9.7 Å apart. There, at one mean-value k-point, away from Γ, VASP relaxed 26 defect structures with PBEsol, and then, with r²SCAN, the best at each charge that the defect held. A relaxation stops, often at its first step in the second functional, once it is predicted to gain under 4 meV more in the first or 8 meV in the second, and that gain is counted. One that runs out of steps may have up to 50 meV left. The size correction (after Kumagai and Oba) uses a static permittivity of 8.1 to 19.4 by axis.", "Only its likeliest places were calculated, so a lower one may have been missed. Only the nearest neighbours are listed, so longer bonds may be left out.", "The remaining notes are on the crystal's structure and ground state.", "A real form can lie above another if it is made at high pressure or temperature. DFT can also misrank two forms, as r²SCAN puts rutile above anatase, and hcp Co above bcc.", "In our tests on thirteen oxides of pentavalent V, the gap in r²SCAN was from 13% narrower than the measured one to 30% wider, and more often wider."], "caution": "Some of these results are doubtful; see the notes after them.", "structure": {"cell": {"a": 9.327, "b": 3.439, "c": 6.784, "beta": 111.58}, "sites": [["Mg", "2a", 0, 0, 0], ["V", "4i", 0.1952, 0, 0.6596], ["O", "4i", 0.0416, 0, 0.7267], ["O", "4i", 0.3085, 0, 0.4364], ["O", "4i", 0.3488, 0, 0.8853]], "relaxed_in": "r²SCAN", "starting_structure": "a measured one from the Crystallography Open Database"}, "values": {"host_band_gap_eV": 5.38, "stable_charges": null, "transition_levels": [{"charges": "+5/+2", "above_valence_band_eV": null, "below_conduction_band_eV": null}, {"charges": "+2/0", "above_valence_band_eV": null, "below_conduction_band_eV": null}]}, "ground_state": {"method": "r²SCAN", "program": "our DFT code", "energy_above_hull_meV_per_atom": 13, "magnetic_order": "none"}, "notes_on_the_results": {"notes": ["VASP then ran DD-RSH-CAM on seven of the defect's structures and on the perfect cell, with the atoms held. Those are the states that were stable in r²SCAN or might become so, and the hybrid hasn't tested any other charge. The valence-band top is the perfect cell's highest level, moved by r²SCAN's step from its k-point to the true top, and the gap of 5.4 eV is DD-RSH-CAM's by our DFT code. DD-RSH-CAM's share of exact exchange falls from 100% at short range to 21% at long range, which is the inverse of the crystal's electronic permittivity, and is half way between at 0.3 Å. Where a band edge is made of d levels whose shell isn't full, DD-RSH-CAM's gap can be far too wide: by 1 to 3 eV in the monoxides from MnO to NiO (Liu et al., 2020, J. Phys.: Condens. Matter 32, 015502). In our tests it is 0.7 eV too wide in TiO₂, whose shell is empty, and in LiCoO₂, whose cobalt has no moment, it is 6.5 eV where HSE06 gives 4.2.", "The study in r²SCAN has these doubts. The closed shell at a charge of +3 came out unstable beside a stable open one, from whose structure it wasn't started. So a lower form or spin of it may have been missed, and its energy and levels aren't settled. The closed shell at a charge of +1 came out unstable beside a stable open one, from whose structure it wasn't started. So a lower form or spin of it may have been missed, and its energy and levels aren't settled. At a charge of +4 the search missed a lower structure, that of the next charge, so its energy and levels aren't settled. That charge may be the lowest in mid-gap, so the energy there isn't settled. The hybrid ran only on its structures, so a level beside a charge of +4, +3 and +1 isn't settled here either.", "As the Fermi level rises through the gap, the defect's charge seems to go from +5 to +2, then 0. (+5/+2) isn't settled, and came out 1.45 eV above the valence-band top and 3.93 eV below the conduction-band bottom. It takes more than one electron at once (negative U), and there the charge +4 lies 0.26 eV higher and +3 lies 2.25 eV higher. (+2/0) isn't settled: at a charge of +1, a further electron may well be held like the one before it, but this method can't show by how much. Whatever that state's energy, the charges +2 and 0 cross 2.84 eV above the valence-band top and 2.54 eV below the conduction-band bottom. The charge of 0 may not be stable at all, since the state at a charge of +1 may lie lower. No negative state was found to be stable in the gap.", "Counting from the valence-band top, the study from r²SCAN's energies, in HSE06's gap of 4.2 eV, has (+5/+4) at 1.62 eV; (+4/+2) at 1.90 eV; (+2/0) at 3.06 eV. That puts (+5/+4) 2.53 eV, (+4/+2) 2.26 eV and (+2/0) 1.10 eV below HSE06's conduction-band bottom. Not all of that study's levels are settled.", "At a charge of +2, with three unpaired electrons and 89% of the atoms' spin on three V, it has 6 O at 1.80 to 2.12 Å. At a charge of +5, it has 4 O at 1.67 to 2.02 Å, and 2 V atoms have moved 0.7 to 0.9 Å away from it. At a charge of 0, with one unpaired electron and 90% of the atoms' spin on five V, it has 6 O at 1.89 to 2.19 Å.", "At a charge of 0, DD-RSH-CAM leaves a force of 4.4 eV/Å, net of any in the perfect cell, on an atom, so that state might gain up to some tenths of an eV by relaxing.", "Where V has a partly filled d or f shell, its levels are less sure, since its structures and spins are r²SCAN's, and a hybrid too can misplace such a shell. At a charge of +5 the correction for the cell's size is 3.6 eV. It takes the charge as a point, and hasn't been tested here at so high a charge, so what rests on that state is less sure than usual.", "These further numbers aren't settled. By DD-RSH-CAM's own states, at +5, +4, +3, +2, +1 and 0, (+2/+1) lies 2.11 eV inside the conduction band.", "The remaining notes are on the crystal's structure and ground state.", "The crystal lies 13 meV per atom above another structure of this formula, one built by analogy with a form of NiV₂O₆, in space group C2/c."]}, "run_times": {"this_property": ["Our DFT code, r²SCAN DFPT permittivity and Born charges with their ground state (9 atoms, 108 k-points, 108-point k-mesh for the density and further k-points of its own for the field's response): 5 s on 16 vCPUs (AMD EPYC).", "Our DFT code, RPA@r²SCAN dielectric matrix at one q-point with its ground state (9 atoms, 9 k-points, 908 empty bands, 150 eV screening cutoff): 9 s on 16 vCPUs (AMD EPYC).", "Our DFT code, DD-RSH-CAM single point (9 atoms, 108 k-points): 33 s on 16 vCPUs (AMD EPYC).", "Our DFT code, DD-RSH-CAM's screened stand-in single point with band energies (9 atoms, 108 k-points, bands at 6 k-points): 65 s on 16 vCPUs (AMD EPYC).", "Our DFT code, r²SCAN single point (9 atoms, 108 k-points): 7 s on 4 vCPUs (AMD EPYC).", "Our DFT code, HSE06 single point with band energies (9 atoms, 108 k-points, bands at 6 k-points): 45 s on 16 vCPUs (AMD EPYC).", "Our DFT code, r²SCAN single point with band energies (9 atoms, 240 k-points, bands at 4 k-points): 8 s on 4 vCPUs (AMD EPYC).", "Our DFT code, r²SCAN DFPT Γ-point phonons, permittivity and Born charges with their ground state (9 atoms, 108 k-points, 108-point k-mesh for the density and further k-points of its own for the field's response): 13 s on 16 vCPUs (AMD EPYC).", "pydefect, finite-size charge corrections, 43 runs: 2 to 4 s each on 4 vCPUs, summing to 1.7 min.", "Its runs, timed or not, include those on the perfect crystal, and the semilocal search for the defect's structures."]}}